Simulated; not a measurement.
{"formula": "Sr2Re6S11", "space_group": "R-3c", "property": "Bader charges", "method": {"name": "r²SCAN, with Bader's analysis of the density", "program": "our DFT code", "known_error": "In our tests on over 100 crystals, our DFT code's and VASP's mean charges of an element differed by 0.01 e in the median, and by about 0.3 e at most, in perchlorates, where our DFT code's match a calculation with all the electrons."}, "notes": ["Sites are numbered by element in the order of the structure's list, and are given only where an element's atoms differ by 0.05 e or more.", "A Bader charge is not an oxidation state: in a salt it's usually smaller, and in an alloy it also counts how the atoms share the space.", "Our own script averages the atoms' charges, and gives any maximum of the density on a bond between two like atoms of a non-metal or metalloid to those atoms.", "The values leave out spin–orbit coupling.", "The remaining notes are on the crystal's structure and ground state.", "The gap in r²SCAN is typically 20 to 30% too narrow, by our tests.", "With spin–orbit coupling a gap in r²SCAN is usually too narrow, so it needn't be nearer the real one than the gap without."], "caution": "The crystal's structure or ground state is in some doubt; see the notes after the results.", "structure": {"cell": {"a": 9.14, "c": 31.611}, "sites": [["Sr", "12c", 0, 0, 0.1896], ["Re", "36f", 0.0269, 0.176, 0.4659], ["S", "12c", 0, 0, 0.0925], ["S", "18e", 0.7435, 0, 0.25], ["S", "36f", 0.0062, 0.3896, 0.1969]], "relaxed_in": "r²SCAN", "starting_structure": "a calculated one from the Materials Project"}, "values": {"mean_charges_e": {"Sr": 1.6, "Re": 0.99, "S": -0.83}, "charges_of_unlike_sites_e": {"S1": -0.72, "S2": -1.03, "S3": -0.77}, "mean_basin_volumes_Å3": {"Sr": 19.6, "Re": 13.4, "S": 23.8}}, "ground_state": {"method": "r²SCAN", "program": "our DFT code", "energy_above_hull_meV_per_atom": 0, "magnetic_order": "none"}, "notes_on_the_results": {"notes": ["The remaining notes are on the crystal's structure and ground state.", "The ground state's band edges weren't searched for again with spin–orbit coupling, so its gap with that may be too wide."]}, "run_times": {"this_property": ["Our DFT code, r²SCAN single point with Bader charges (38 atoms, 4×4×4 k-mesh): 24 s on 16 vCPUs (AMD EPYC)."]}}